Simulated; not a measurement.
{"formula": "CsKBeBr4", "space_group": "P2_1/m", "property": "electric field gradients and quadrupole couplings", "method": {"name": "r²SCAN+rVV10", "program": "dft", "known_error": "In our tests on 74 crystals, 83 quadrupole couplings of various elements lay typically 10% from the measured ones, and within 25% four times in five, though small ones can be far off."}, "notes": ["The gradients are for atoms at rest. Vzz is the tensor's principal value of largest size. A coupling is the size of eQVzz/h, for the isotope's tabulated quadrupole moment Q (Stone, IAEA, INDC(NDS)-0833, 2021). A site's number counts its element's sites in the structure's order.", "The remaining notes are on the crystal's structure and ground state.", "The gap of a halide in r²SCAN+rVV10 is typically 25 to 35% too narrow, by our tests."], "values": {"sites": {"Cs": {"Vzz_1e21_V_per_m2": 3.53, "asymmetry": 0.31, "isotope": "133Cs", "quadrupole_coupling_size_MHz": 0.293, "highest_NQR_line_MHz": 0.062}, "K": {"Vzz_1e21_V_per_m2": 1.14, "asymmetry": 0.54, "isotope": "39K", "quadrupole_coupling_size_MHz": 1.66, "highest_NQR_line_MHz": 0.869}, "Be": {"Vzz_1e21_V_per_m2": 0.07, "asymmetry": 0.18, "isotope": "9Be", "quadrupole_coupling_size_MHz": 0.089, "highest_NQR_line_MHz": 0.045}, "Br1": {"Vzz_1e21_V_per_m2": 17.8, "asymmetry": 0.1, "Vzz_axis": "towards a neighbouring Be", "isotope": "79Br", "quadrupole_coupling_size_MHz": 133, "highest_NQR_line_MHz": 66.6}, "Br2": {"Vzz_1e21_V_per_m2": 19.2, "asymmetry": 0.03, "Vzz_axis": "towards a neighbouring Be", "isotope": "79Br", "quadrupole_coupling_size_MHz": 143, "highest_NQR_line_MHz": 71.7}, "Br3": {"Vzz_1e21_V_per_m2": 17.6, "asymmetry": 0.08, "Vzz_axis": "towards a neighbouring Be", "isotope": "79Br", "quadrupole_coupling_size_MHz": 131, "highest_NQR_line_MHz": 65.6}}}, "structure": {"cell": {"a": 6.553, "b": 7.272, "c": 9.724, "beta": 106.2}, "sites": [["Cs", "2e", 0.2444, 0.25, 0.3982], ["K", "2e", 0.6697, 0.25, 0.9707], ["Be", "2e", 0.1282, 0.25, 0.7848], ["Br", "2e", 0.1789, 0.25, 0.02], ["Br", "2e", 0.7928, 0.25, 0.6667], ["Br", "4f", 0.2817, 0.0027, 0.7323]], "relaxed_in": "r²SCAN+rVV10", "starting_structure": "a calculated one from the Alexandria database"}, "ground_state": {"method": "r²SCAN+rVV10", "program": "dft", "energy_above_hull_meV_per_atom": 0, "magnetic_order": "none"}, "notes_on_the_results": {"notes": ["By Löwdin's projections, Br1's p orbital along the axis of Vzz holds 1.65 electrons, and the two across it 1.90 each on average; Br2's p orbital along the axis of Vzz holds 1.64 electrons, and the two across it 1.86 each on average; Br3's p orbital along the axis of Vzz holds 1.66 electrons, and the two across it 1.87 each on average. These counts move charge from anions to cations, so they compare only between sites with like neighbours, and to about 0.03 electron. In our tests such counts followed large changes of a gradient, but not always those of about 10%."]}, "run_times": {"this_property": ["r²SCAN+rVV10 single point with electric field gradients (14 atoms, 90 k-points): 9 s on 16 vCPUs (AMD EPYC).", "r²SCAN+rVV10 single point (14 atoms, 90 k-points): 11 s on 16 vCPUs (AMD EPYC).", "Together these used 5.3 vCPU-minutes."]}}